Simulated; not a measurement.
{"formula": "CsTl(SH)2", "space_group": "I4/m", "property": "Bader charges", "method": {"name": "r²SCAN+rVV10, with Bader's analysis of the density", "program": "our DFT code", "known_error": "In our tests on over 100 crystals, our DFT code's and VASP's mean charges of an element differed by 0.01 e in the median, and by about 0.3 e at most, in perchlorates, where our DFT code's match a calculation with all the electrons."}, "notes": ["A Bader charge is not an oxidation state: in a salt it's usually smaller, and in an alloy it also counts how the atoms share the space.", "Our own script averages the atoms' charges, and gives any maximum of the density on a bond between two like atoms of a non-metal or metalloid to those atoms.", "The values leave out spin–orbit coupling.", "The remaining notes are on the crystal's structure and ground state.", "The gap in r²SCAN+rVV10 is typically 20 to 30% too narrow, by our tests.", "With spin–orbit coupling a gap in r²SCAN+rVV10 is usually too narrow, so it needn't be nearer the real one than the gap without."], "structure": {"cell": {"a": 7.736, "c": 9.365}, "sites": [["Cs", "4d", 0, 0.5, 0.25], ["Tl", "4e", 0, 0, 0.1958], ["H", "8h", 0.2402, 0.3963, 0], ["S", "8h", 0.2212, 0.7528, 0]], "relaxed_in": "r²SCAN+rVV10", "starting_structure": "a calculated one, made by putting other elements into a structure from the Materials Project or the Crystallography Open Database and relaxing it with the learned potential PET-OMat"}, "values": {"mean_charges_e": {"Cs": 0.8, "Tl": 0.58, "H": -0.05, "S": -0.64}, "mean_basin_volumes_Å3": {"Cs": 33.9, "Tl": 32.5, "H": 6.6, "S": 30.3}}, "ground_state": {"method": "r²SCAN+rVV10", "program": "our DFT code", "energy_above_hull_meV_per_atom": 14, "magnetic_order": "none"}, "run_times": {"this_property": ["Our DFT code, r²SCAN+rVV10 single point with Bader charges (12 atoms, 5×5×5 k-mesh): 38 s on 4 vCPUs (Intel Xeon)."]}}